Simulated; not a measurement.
{"step": "RhCl(PF3)2* + Al* → Rh(PF3)2* + AlCl*", "covered_by": "Al*, 10 in the cell, or 5.6 a nm²", "face": "Rh(211)", "about": "Part of a network of reactions for the thermal atomic layer deposition of Rh on itself. The slab was cut from the crystal at rev-vdW-DF2's lattice (a = 3.811 Å), and is 8.4 Å thick, with its lowest 50% of atoms held. It has (111) terraces three atoms wide, between (100) steps. In rev-vdW-DF2's tests of this slab with Cl, CO and an adatom, a finer k-mesh than the energies' moved an energy of adsorption by up to 0.02 eV (1.3%), a wider cell (where the site was the same) by 0.006 eV (0.4%), and more held layers by 0.03 eV (1.7%), where the percentages are of those energies' mean size. The clean slab has no moment in rev-vdW-DF2, but r²SCAN+rVV10 has a magnetic state that is 2 meV an atom lower, which isn't used.", "method": "Plane-wave PAW DFT in our DFT code. rev-vdW-DF2 made the structures and vibrations, from starts that learned potentials proposed, and r²SCAN+rVV10, optB88-vdW and RPBE are single points on those structures. optB88-vdW is close kin to rev-vdW-DF2, so their agreement shows little. RPBE has no dispersion, so it binds large fragments too weakly, to the slab and to each other. A star marks what is adsorbed. Energies are electronic, with no zero-point energy unless they say so. PET-MAD ran with D3 dispersion. The slab is Rh120, with its lowest 60 atoms held, in a cell of 1.78 nm² by 27.5 Å, with a dipole correction. Its k-mesh is 2×2 shifted for structures and 2×2 shifted for energies, which are extrapolated from a Gaussian smearing of 0.2 eV. Each energy had a search for lower electronic states. rev-vdW-DF2's also tested for a magnet, and the other methods have spin only where it found one. In a bond or a structure the slab's atoms are marked (s) and the layer's (l), and z is from the slab's highest atom under the layer alone. Atoms count as bonded within 1.22 times the sum of their covalent radii plus 0.1 Å, and hollows of different stacking aren't told apart. Wavenumbers are with the slab held still, so by the reduced mass the stretch of a bond to one of its atoms is too low, by up to about half where that atom is much the lighter. The layer is held still too, so the stretch of a heavy atom's bond to one of its light atoms can be several times too low. The layer serves as the surface. Its atoms stay near their places in the lowest arrangement found in which all touch the slab, and none of the slab's moves by over about 1.8 Å. Each energy is taken against that layer alone. Whatever the equation names is added to the whole layer. Whether such a layer would form, or last at a process's temperature, isn't tested here. Each reactant and product is at its lowest found, in a cell of its own with the whole layer.", "the_layer_alone_in_rev-vdW-DF2": {"copies_by_their_bonds": {"Al to 5 Rh": 10}, "contacts_of_bonding_length_between_copies": {"Al–Al": 10}}, "search": "The learned potential PET-MAD began 18 scans and 40 guesses with the bonds half made, and refined the lowest. DFT tried 2 of its lowest paths, and a lower one may exist. Moves between sites are taken to be faster than the step.", "known_errors": ["Against 15 barriers of small molecules on Ru, Rh, Ir and NiAl, derived from measurements (three are those of functionals that match molecular beams, one of them RPBE), the mean absolute error was 0.41 eV (46% of the mean size) in rev-vdW-DF2, 0.50 (55%) in r²SCAN+rVV10, 0.35 (39%) in optB88-vdW and 0.16 (18%) in RPBE. On average rev-vdW-DF2 put the 7 from the gas 0.56 eV (77%) too low, the 5 splittings on the surface 0.29 eV (31%) too low and the 3 recombinations 0.28 eV (22%) too high. In rev-vdW-DF2, 29 differences between them of over 0.2 eV (0.87 on average) were 58% off, and 86% had the right sign. So rev-vdW-DF2 missed our pass mark (0.2 eV and 25%, with differences under 50% off and 85% right in sign). RPBE met it. Trends between faces are barely tested. No measured case had a halogen, a precursor or a large ligand, or was on Mo or a silicide.", "In all 26 whole reactions that were checked against tabulated enthalpies (of metal halides, carbonyls and RuO₄), all four methods put the way from the gaseous precursor to the film too far uphill, by a mean 1.6 to 1.9 eV a molecule (47% to 57% of the mean size). Their spread doesn't show this error, and how it's shared among the steps is unknown.", "That check is of clean faces. Among spectators only two values were checked, water's binding among O on Ru and CO's barrier to burning among O on Rh (with 0.44 of a layer, against the measured 0.5), and the mean absolute error was 0.18 eV (20% of the mean size) in rev-vdW-DF2, 0.33 (37%) in r²SCAN+rVV10, 0.18 (21%) in optB88-vdW and 0.27 (30%) in RPBE. These are too few for a pass.", "A lower arrangement may exist. A fragment that is no step's reactant has seldom had such a start.", "Of 161 random states and tops on covered faces, a search twice as long from another seed found one lower by over 0.1 eV for 29 (18%), by 1.12 eV at most, and only a higher one for 25. It found one for 1 of the 2 that had none.", "In 14 random cases with no spin in the narrower cells, VASP's r²SCAN+rVV10 gave the saddles' heights over their two ends within 0.008 eV of this program's on average (1.0% of their mean size), and 0.04 eV at worst."], "outcome": "The top is a saddle that was converged on DFT's forces, with a negative curvature along its mode. DFT relaxations from its two sides gave the structures before and after it. Those could stop at 0.05 eV/Å, so either may be a shelf and no true minimum.", "top_above_the_reactants_eV": {"covered": {"rev-vdW-DF2": 0.0, "r²SCAN+rVV10": 0.03, "optB88-vdW": -0.03, "RPBE": 0.04, "range": "0.07 eV, of values near zero (0.06 eV without RPBE)"}, "clean": {"r²SCAN+rVV10": 0.79, "optB88-vdW": 0.7, "RPBE": 0.73}}, "rise_of_the_top_from_the_clean_face_eV": {"r²SCAN+rVV10": 0.53, "optB88-vdW": 0.32, "RPBE": -0.01, "signs": "too near zero to tell"}, "rates": {"about": "By transition-state theory, at kT/h over the highest in free energy of the top and the two sides, with no tunnelling, diffusion or count of equivalent paths. Where two fragments meet, a constant is per site, and is to be multiplied by both coverages. The adsorbate's atoms vibrate harmonically on a rigid slab, with imaginary modes and those under 50 cm⁻¹ raised to that, which understates the entropy of what is loosely bound. They leave out the layer's own vibrations and the entropy of its arrangements. The products apart have no energy here, so no rise to them is counted.", "°C": [200, 300, 400], "forward": {"rev-vdW-DF2_zero_point_change_to_the_top_eV": -0.01, "rev-vdW-DF2_prefactor_over_the_top_at_300_°C_per_s": "3.9e+12", "log10_rate_constant_per_s": {"rev-vdW-DF2": [12.7, 12.7, 12.7], "r²SCAN+rVV10": [12.4, 12.4, 12.5], "optB88-vdW": [13.0, 13.0, 12.9], "RPBE": [12.3, 12.3, 12.4], "range": [0.7, 0.7, 0.5], "range_without_RPBE": [0.6, 0.6, 0.4]}}}, "in_rev-vdW-DF2": {"apart": {"RhCl(PF3)2*": "Rh to 2 Al and 2 Rh; Cl to 2 Rh", "Al*": "Al to 2 Al and 3 Rh"}, "along_the_path": {"before": {"eV_against_the_top_on_the_structures_mesh": 0.0, "parting_Rh1–Cl2_Å": 2.77, "forming_Cl2–Al11_Å": 3.38, "bonded": "Rh to 2 Al and 3 Rh; Cl to 1 Rh; Al to 2 Al and 3 Rh"}, "top": {"eV_against_the_top_on_the_structures_mesh": 0.0, "parting_Rh1–Cl2_Å": 2.81, "forming_Cl2–Al11_Å": 3.3, "bonded": "Rh to 2 Al and 3 Rh; Cl to 1 Rh; Al to 2 Al and 3 Rh"}, "after": {"eV_against_the_top_on_the_structures_mesh": -1.21, "parting_Rh1–Cl2_Å": 6.12, "forming_Cl2–Al11_Å": 2.13, "bonded": "Rh to 2 Al and 3 Rh; Al to 2 Al and 3 Rh"}}, "at_the_top": {"bonds_to_the_slab_Å": {"Rh1–Al(l)": [2.57, 2.58], "Rh1–Rh(s)": [2.79, 2.87, 3.11], "Cl2–Rh(s)": [2.39], "Al11–Rh(s)": [2.46, 2.47, 2.5], "Al11–Al(l)": [2.88, 2.95]}, "own_bonds_Å": {"Rh1–Cl2": 2.81, "Rh1–P4": 2.19, "F3–P4": 1.58, "P4–F5": 1.59, "P4–F6": 1.58, "Rh1–P8": 2.21, "F7–P8": 1.58, "P8–F9": 1.59, "P8–F10": 1.59}, "bader_charge_e": -0.15, "bader_charges_e": {"Rh1": -0.72, "Cl2": -0.49, "F3": -0.8, "P4": 2.39, "F5": -0.81, "F6": -0.79, "F7": -0.8, "P8": 2.38, "F9": -0.79, "F10": -0.82, "Al11": 1.1}, "work_function_eV": {"the_layer_alone": 4.77, "with_it": 5.01}, "wavenumbers_cm-1": "22i 25 33 39 48 50 78 81 92 101 112 142 169 177 194 200 205 220 243 271 287 328 344 360 363 478 491 772 778 789 811 824 831", "structure_Å": "Rh1 0.00 0.00 1.74; Cl2 1.18 2.49 2.29; F3 -2.41 -0.32 3.94; P4 -1.22 0.59 3.46; F5 -1.96 1.99 3.57; F6 -0.46 0.70 4.84; F7 2.54 -0.71 3.69; P8 1.30 -1.33 2.93; F9 0.58 -1.95 4.21; F10 1.97 -2.70 2.49; Al11 -0.49 5.19 1.37; Rh(s) 0.69 -1.37 -0.69; Rh(s) 0.15 1.27 -0.74; Rh(s) 2.59 0.37 0.05; Al(l) -2.15 0.81 0.56; Al(l) -1.52 -1.77 0.66; Rh(s) 2.07 3.02 0.14; Rh(s) -0.95 6.58 -0.65; Rh(s) -0.41 3.89 -0.72; Rh(s) 1.54 5.71 0.05; Al(l) -2.67 3.48 0.59; Al(l) -3.19 6.10 0.61"}}, "notes": ["The equation's Al* is a further atom on the whole layer, which is often bound more weakly than the layer's own, and its coverage isn't the layer's. Handing the same piece to the layer's own atoms is another step, the plain splitting.", "Some of the clean face's values are from a cell of another width.", "On the clean face, the Rh–Cl distance is already 2.94 Å in the minimum before the saddle, which is past what counts as a bond. ", "Where a top lies below the reactants or the products, the barrier is only the rise to the higher of those."], "doubts": ["Some of these results are doubtful; see the notes after them."], "notes_on_the_results": {"doubts": ["In rev-vdW-DF2 2 of 4 starts of RhCl(PF3)2* didn't stay as they were. The lowest of those became Rh(PF2)(PF3)* + Cl* + F*, 2.54 eV below the given state, which may be short-lived.", "On PET-MAD 87 of 112 starts of RhCl(PF3)2* broke up, so it may split as it lands. Its state is only the lowest that stayed whole.", "RhCl(PF3)2* on the clean face is 0.16 eV higher in rev-vdW-DF2 in the lowest pose found with no bond past the usual limit.", "In rev-vdW-DF2 3 of 5 starts of RhCl(PF3)2* on the clean face didn't stay as they were. The lowest of those became Rh(PF3)* + PF3* + Cl*, 0.68 eV below the given state, which may be short-lived.", "On PET-MAD 63 of 112 starts of RhCl(PF3)2* on the clean face broke up, so it may split as it lands. Its state is only the lowest that stayed whole."]}, "run_times": ["a search for a fragment's layers with the learned potential PET-MAD (160 atoms): 5,094 s on 16 vCPUs (Intel Xeon).", "anneals by molecular dynamics, and relaxations with a learned potential, and not DFT (130 atoms): 38 s on one shared H100.", "relaxations with a learned potential, and not DFT (130 atoms): 1 s on one shared H100.", "rev-vdW-DF2 relaxation of a slab in our DFT code, 3 runs (130 atoms): 169 to 191 s each on 16 vCPUs (AMD EPYC, Intel Xeon).", "rev-vdW-DF2 single point on a slab in our DFT code, with a search for lower electronic states, 4 runs (130 to 141 atoms): 129 to 1,693 s each on 16 vCPUs (Intel Xeon).", "a search for a fragment's poses with the learned potential PET-MAD (140 atoms): 2,545 s on 16 vCPUs (AMD EPYC).", "a search for a step's saddles with the learned potential PET-MAD (141 atoms): 2,686 s on 16 vCPUs (AMD EPYC).", "rev-vdW-DF2 search for a saddle and its ends in our DFT code, with the learned potential PET-MAD choosing the steps (141 atoms): 6,686 s on 16 vCPUs (Intel Xeon).", "r²SCAN+rVV10 single point on a slab in our DFT code, with a search for lower electronic states, 2 runs (130 to 141 atoms): 261 to 347 s each on 16 vCPUs (AMD EPYC).", "optB88-vdW single point on a slab in our DFT code, with a search for lower electronic states, 2 runs (130 to 141 atoms): 125 to 231 s each on 16 vCPUs (AMD EPYC, Intel Xeon).", "RPBE single point on a slab in our DFT code, with a search for lower electronic states, 2 runs (130 to 141 atoms): 99 to 273 s each on 16 vCPUs (AMD EPYC, Intel Xeon).", "rev-vdW-DF2 force constants of an adsorbate by finite differences in our DFT code, 2 runs (141 atoms): 2,145 to 3,820 s each on 16 vCPUs (Intel Xeon)."]}